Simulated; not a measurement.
{"series": "Core levels after adsorption of the disubstituted silanes, SiH2X2, on bare TiN(100)", "what_changes": "the group X", "about": "These values are gathered from the members' own records, and the series may have further members that aren't given here. A pair of members is compared in the methods that have both. The methods disagree on it if two put it in opposite orders, each by more than any stated margin, and it's otherwise too close to tell if one is within that margin. Signs are counted likewise. A percentage is null where the mean size is within the margin. Agreement between methods doesn't show that they're right.", "quantities": [{"quantity": "Si 2p3/2 binding energy from the Fermi level, in eV", "methods_and_checks": ["Plane-wave PAW DFT in VASP 6.6.1, as the difference of total energies with and without a core hole, corrected on a surface for the hole's periodic images. Each functional takes the same structure, which r²SCAN+rVV10 in our DFT code relaxed, mostly from a learned potential's proposal. Each element's binding energies are tied to one measured line, so the functionals' agreement on their size shows little, and it's their changes between members that test them. The runs have a frozen core, and on our test molecules r²SCAN's 2p shifts of Al, Si, P and S were on average 6 to 7% larger than all-electron PySCF's, by up to 0.6 eV, and some metals' were off by as large a share or more. A small shift whose initial- and final-state parts nearly cancel can be off by a larger one. A member with unlike atoms of an element gives the sort that its note names. Unless the quantity names an element, that atom can be of another element from one member to the next, as the one that binds comes first. Outside metals each face has its own zero, its vacuum level, so a change of binding energy between faces includes that of their potentials, and spectra wouldn't show it as it stands. Members can differ in their site and coverage, and their own records have the known errors."], "members": [{"member": "SiH2Cl2", "note": "2p3/2 of Si in SiH2Cl2, bonded to 2 H and 2 Cl, and to N of the surface; its sort is unchecked against measurements", "r²SCAN": 101.93, "RPBE": 101.78, "PBEsol": 101.74}, {"member": "SiH2I2", "note": "2p3/2 of Si in SiH2I2, bonded to 2 H, and to Ti of the surface; its own record has a doubt; its sort is unchecked against measurements", "r²SCAN": 99.76, "RPBE": 99.75, "PBEsol": 99.77}], "agreement": {"margin": 0.1, "all methods": {"on_each_member's_sign": {"agree": 2, "disagree": 0}, "on_each_pair's_order": {"agree": 1, "disagree": 0}}, "RPBE against r²SCAN": {"on_each_member's_sign": {"agree": 2, "disagree": 0}, "on_each_pair's_order": {"agree": 1, "disagree": 0}, "mean_difference": -0.08, "mean_absolute_difference_as_percent_of_the_mean_size": 0.1, "mean_absolute_difference_in_changes_between_members_as_percent_of_their_mean_size": 6.5}, "PBEsol against r²SCAN": {"on_each_member's_sign": {"agree": 2, "disagree": 0}, "on_each_pair's_order": {"agree": 1, "disagree": 0}, "mean_difference": -0.09, "mean_absolute_difference_as_percent_of_the_mean_size": 0.1, "mean_absolute_difference_in_changes_between_members_as_percent_of_their_mean_size": 9.2}}}, {"quantity": "shift of the named atom's line from the free molecule's, in eV", "methods_and_checks": ["Plane-wave PAW DFT in VASP 6.6.1, as the difference of total energies with and without a core hole, corrected on a surface for the hole's periodic images. Each functional takes the same structure, which r²SCAN+rVV10 in our DFT code relaxed, mostly from a learned potential's proposal. Each element's binding energies are tied to one measured line, so the functionals' agreement on their size shows little, and it's their changes between members that test them. The runs have a frozen core, and on our test molecules r²SCAN's 2p shifts of Al, Si, P and S were on average 6 to 7% larger than all-electron PySCF's, by up to 0.6 eV, and some metals' were off by as large a share or more. A small shift whose initial- and final-state parts nearly cancel can be off by a larger one. A member with unlike atoms of an element gives the sort that its note names. Unless the quantity names an element, that atom can be of another element from one member to the next, as the one that binds comes first. Outside metals each face has its own zero, its vacuum level, so a change of binding energy between faces includes that of their potentials, and spectra wouldn't show it as it stands. Members can differ in their site and coverage, and their own records have the known errors."], "members": [{"member": "SiH2Cl2", "note": "2p3/2 of Si in SiH2Cl2, bonded to 2 H and 2 Cl, and to N of the surface; counted from free SiH2Cl2's Si bonded to 2 H and 2 Cl; its sort is unchecked against measurements", "r²SCAN": -4.21, "RPBE": -4.29, "PBEsol": -4.09}, {"member": "SiH2I2", "note": "2p3/2 of Si in SiH2I2, bonded to 2 H, and to Ti of the surface; counted from free SiH2I2's Si bonded to 2 H and 2 I; its own record has a doubt; its sort is unchecked against measurements", "r²SCAN": -5.55, "RPBE": -5.46, "PBEsol": -5.29}], "agreement": {"margin": 0.1, "all methods": {"on_each_member's_sign": {"agree": 2, "disagree": 0}, "on_each_pair's_order": {"agree": 1, "disagree": 0}}, "RPBE against r²SCAN": {"on_each_member's_sign": {"agree": 2, "disagree": 0}, "on_each_pair's_order": {"agree": 1, "disagree": 0}, "mean_difference": 0.005, "mean_absolute_difference_as_percent_of_the_mean_size": 1.7, "mean_absolute_difference_in_changes_between_members_as_percent_of_their_mean_size": 12.7}, "PBEsol against r²SCAN": {"on_each_member's_sign": {"agree": 2, "disagree": 0}, "on_each_pair's_order": {"agree": 1, "disagree": 0}, "mean_difference": 0.19, "mean_absolute_difference_as_percent_of_the_mean_size": 3.9, "mean_absolute_difference_in_changes_between_members_as_percent_of_their_mean_size": 10.4}}}, {"quantity": "shift from the substrate's own line, of a surface atom that the species has changed, in eV", "methods_and_checks": ["Plane-wave PAW DFT in VASP 6.6.1, as the difference of total energies with and without a core hole, corrected on a surface for the hole's periodic images. Each functional takes the same structure, which r²SCAN+rVV10 in our DFT code relaxed, mostly from a learned potential's proposal. Each element's binding energies are tied to one measured line, so the functionals' agreement on their size shows little, and it's their changes between members that test them. The runs have a frozen core, and on our test molecules r²SCAN's 2p shifts of Al, Si, P and S were on average 6 to 7% larger than all-electron PySCF's, by up to 0.6 eV, and some metals' were off by as large a share or more. A small shift whose initial- and final-state parts nearly cancel can be off by a larger one. A member with unlike atoms of an element gives the sort that its note names. Unless the quantity names an element, that atom can be of another element from one member to the next, as the one that binds comes first. Outside metals each face has its own zero, its vacuum level, so a change of binding energy between faces includes that of their potentials, and spectra wouldn't show it as it stands. Members can differ in their site and coverage, and their own records have the known errors."], "members": [{"member": "SiH2Cl2", "note": "2p3/2 of surface Ti bonded to 5 N, and to Cl of the species; its sort is unchecked against measurements", "r²SCAN": -0.01, "RPBE": -0.02, "PBEsol": -0.02}, {"member": "SiH2I2", "note": "2p3/2 of surface Ti bonded to 5 N, and to Si of the species; its own record has a doubt; its sort is unchecked against measurements", "r²SCAN": 0.14, "RPBE": 0.07, "PBEsol": 0.04}], "agreement": {"margin": 0.1, "all methods": {"on_each_member's_sign": {"agree": 0, "disagree": 0, "too_close_to_tell": 2}, "on_each_pair's_order": {"agree": 0, "disagree": 0, "too_close_to_tell": 1}}, "RPBE against r²SCAN": {"on_each_member's_sign": {"agree": 0, "disagree": 0, "too_close_to_tell": 2}, "on_each_pair's_order": {"agree": 0, "disagree": 0, "too_close_to_tell": 1}, "mean_difference": -0.04, "mean_absolute_difference_as_percent_of_the_mean_size": null, "mean_absolute_difference_in_changes_between_members_as_percent_of_their_mean_size": 40.0}, "PBEsol against r²SCAN": {"on_each_member's_sign": {"agree": 0, "disagree": 0, "too_close_to_tell": 2}, "on_each_pair's_order": {"agree": 0, "disagree": 0, "too_close_to_tell": 1}, "mean_difference": -0.055, "mean_absolute_difference_as_percent_of_the_mean_size": null, "mean_absolute_difference_in_changes_between_members_as_percent_of_their_mean_size": 60.0}}}]}